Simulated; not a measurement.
{"formula": "LaTi2O5", "space_group": "Pmmn", "property": "magnetic ground state among collinear orders", "method": {"name": "r²SCAN", "program": "dft", "known_error": "On insulators without a U in our tests, it told rightly whether a magnet has a net moment or is an antiferromagnet in 124 of 135, missed measured ordered moments by 0.4 μB on average, and gave an order to 9 of 22 that really have none. Its competing phases and elements may have used any of our builds. Put on one zero, their energies agreed within 0.13 meV per atom in nine of ten, but about one magnetic run in fifty ended in another state."}, "notes": ["The moments are spins alone, and a site's is that within a sphere whose radius is about 0.4 of its atom's shortest bond."], "caution": "Some of these results are doubtful; see the notes after them.", "structure": {"origin_choice": 2, "cell": {"a": 3.756, "b": 11.685, "c": 4.913}, "sites": [["La", "2a", 0.25, 0.25, 0.126], ["Ti", "4e", 0.25, 0.5918, 0.4059], ["O", "2b", 0.25, 0.75, 0.5516], ["O", "4e", 0.25, 0.0808, 0.4601], ["O", "4e", 0.25, 0.625, 0.0566]], "relaxed_in": "r²SCAN", "starting_structure": "a calculated one from the Alexandria database"}, "values": {"magnetic_order": "antiferromagnetic", "kind_of_order_is_decided_in_this_method": true, "net_moment_μB_per_formula_unit": 0.0, "site_moments_μB": {"Ti": [0.26, -0.26]}, "list_of_orders": [{"order": "the ground state's order (spins opposed in half of the Ti–Ti pairs at 3.06 Å, none at 3.67 Å, all at 3.74 Å, half at 4.82 Å and all at 4.94 Å)", "energy_meV_per_magnetic_atom": -13.9}, {"order": "spins opposed in half of the Ti–Ti pairs at 3.06 Å, none at 3.67 Å, all at 3.74 Å, half at 4.82 Å and none at 4.94 Å", "energy_meV_per_magnetic_atom": -13.6}, {"order": "parallel spins", "energy_meV_per_magnetic_atom": 0}, {"order": "spins opposed in all of the Ti–Ti pairs at 3.06 Å, none at 3.67 Å, none at 3.74 Å, all at 4.82 Å and none at 4.94 Å", "energy_meV_per_magnetic_atom": 0.3}]}, "ground_state": {"method": "r²SCAN", "program": "dft", "energy_above_hull_meV_per_atom": 62}, "notes_on_the_results": {"notes": ["By their coarse meshes of k-points, the list's energies can be several meV off.", "The crystal lies 62 meV per atom above another structure of this formula, one built by analogy with a form of LaMn₂O₅, in space group Pbam.", "Spins are opposed in half of the Ti–Ti pairs at 3.00 Å and in none at 3.70 Å. The spins form (101) layers 0.9 to 2.1 Å apart, two up and two down. The pairs that O bridges at over 140° are Ti–O–Ti at 3.76 Å (141°), all opposed.", "This is the lowest state found from 14 collinear starts. The list's distances and energies, per Ti, are from rougher runs with fewer k-points, on the structure relaxed from parallel spins. With the two compared states relaxed and with the full k-points, this state lies 17.6 meV per Ti below parallel spins. The list leaves out further states, from +0.8 up.", "In its magnetic order, a distortion strains the crystal by up to 0.2% and shifts atoms by up to 0.03 Å, which is averaged out in the structure that is given.", "In r²SCAN, a gap as narrow as this crystal's is often half the real one, or less."]}}